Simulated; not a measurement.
{"formula": "LaAuOTe", "space_group": "Cmme", "property": "Bader charges", "method": {"name": "r²SCAN, with Bader's analysis of the density", "program": "our DFT code", "known_error": "In our tests on over 100 crystals, our DFT code's and VASP's mean charges of an element differed by 0.01 e in the median, and by about 0.3 e at most, in perchlorates, where our DFT code's match a calculation with all the electrons."}, "notes": ["A Bader charge is not an oxidation state: in a salt it's usually smaller, and in an alloy it also counts how the atoms share the space.", "Our own script averages the atoms' charges, and gives any maximum of the density on a bond between two like atoms of a non-metal or metalloid to those atoms.", "The values leave out spin–orbit coupling.", "The remaining notes are on the crystal's structure and ground state.", "With spin–orbit coupling a gap in r²SCAN is usually too narrow, so it needn't be nearer the real one than the gap without."], "caution": "The crystal's structure or ground state is in some doubt; see the notes after the results.", "structure": {"cell": {"a": 5.969, "b": 6.018, "c": 10.331}, "sites": [["La", "4g", 0, 0.25, 0.3872], ["Au", "4e", 0.25, 0.25, 0], ["O", "4b", 0.25, 0, 0.5], ["Te", "4g", 0, 0.25, 0.7881]], "relaxed_in": "r²SCAN", "starting_structure": "a calculated one from the Open Quantum Materials Database"}, "values": {"mean_charges_e": {"La": 2.02, "Au": -0.1, "O": -1.36, "Te": -0.56}, "mean_basin_volumes_Å3": {"La": 20.3, "Au": 24.0, "O": 13.8, "Te": 34.7}}, "ground_state": {"method": "r²SCAN", "program": "our DFT code", "energy_above_hull_meV_per_atom": 51, "magnetic_order": "none"}, "notes_on_the_results": {"notes": ["The remaining notes are on the crystal's structure and ground state.", "The crystal's relaxation began in space group Pba2 with 16 atoms in the primitive cell, and ended within 0.03 Å of the higher symmetry of space group Cmme.", "Without spin–orbit coupling, a narrow gap in r²SCAN of a compound of Sb, Te, Hg or Tl can be too wide as well as too narrow."]}, "run_times": {"this_property": ["Our DFT code, r²SCAN single point with Bader charges (8 atoms, 196 k-points): 27 s on 4 vCPUs (Intel Xeon)."]}}